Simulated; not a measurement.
{"formula": "K4Mn3F12", "space_group": "I4_1/amd", "property": "electronic permittivity and Born charges", "method": {"name": "HSE06 perturbation theory, with the ions held, on the structure from r²SCAN+U (U = 1.7 eV on Mn), in its magnetic order", "program": "dft", "known_error": "In our tests of HSE06 on 15 magnetic insulators, beside four in which it gave no value or didn't finish, the electronic permittivity was typically 6% from the measured one, and no crystal's mean error was much over 10%, except in two compounds of Eu, whose values were 20 and 51% too high."}, "notes": ["The indices and the reflectance, at normal incidence, hold well below the gap and above the vibrations, and the polarisability is by Clausius and Mossotti's relation. A single permittivity is a mean over directions, and the single index and the reflectance follow from the mean electronic permittivity. The principal indices are listed lowest first, and the birefringence is their spread.", "Tensors have x along a and y in the plane of a and b, and a Born tensor is that of the atom at its site's listed position, with a row for each direction of the field. An element's sites are numbered in the structure's order.", "The remaining notes are on the crystal's structure and ground state.", "In our tests on five chlorides and bromides, the gap in r²SCAN with a U was up to 1.5 eV too narrow. We have tested no fluoride, whose gap may be several eV too narrow.", "r²SCAN+U can choose the wrong magnetic order, or give one to a crystal that really has none."], "caution": "Some of these results are doubtful; see the notes after them.", "structure": {"origin_choice": 2, "cell": {"a": 8.356, "c": 16.31}, "sites": [["K", "16f", 0.2756, 0, 0], ["Mn", "4a", 0, 0.75, 0.125], ["Mn", "8e", 0, 0.25, 0.1205], ["F", "8e", 0, 0.25, 0.0035], ["F", "8e", 0, 0.25, 0.2346], ["F", "16h", 0, 0.0025, 0.8789], ["F", "16h", 0, 0.0299, 0.6305]], "relaxed_in": "r²SCAN+U (U = 1.7 eV on Mn)", "starting_structure": "a measured one from the Crystallography Open Database"}, "values": {"electronic_permittivity": 2.2, "refractive_index": 1.48, "principal_refractive_indices": [1.461, 1.461, 1.525], "birefringence": 0.064, "reflectance_below_the_gap": 0.038, "electronic_polarisability_Å3_per_formula_unit": 19.4, "electronic_permittivity_tensor": [[2.14, 0, 0], [0, 2.14, 0], [0, 0, 2.33]], "born_charges_e": [{"site": "K", "mean": 1.19, "tensor": [[1.19, 0, 0], [0, 1.18, -0.1], [0, -0.12, 1.18]]}, {"site": "Mn1", "mean": 2.36, "tensor": [[2.38, 0, 0], [0, 2.38, 0], [0, 0, 2.31]]}, {"site": "Mn2", "mean": 2.93, "tensor": [[2.89, 0, 0], [0, 2.87, 0], [0, 0, 3.04]]}, {"site": "F1", "mean": -1.09, "tensor": [[-0.63, 0, 0], [0, -0.74, 0], [0, 0, -1.91]]}, {"site": "F2", "mean": -1.05, "tensor": [[-0.75, 0, 0], [0, -0.88, 0], [0, 0, -1.52]]}, {"site": "F3", "mean": -1.17, "tensor": [[-0.8, 0, 0], [0, -1.88, 0.03], [0, 0.11, -0.83]]}, {"site": "F4", "mean": -1.0, "tensor": [[-0.83, 0, 0], [0, -1.43, 0], [0, -0.15, -0.74]]}]}, "ground_state": {"method": "r²SCAN+U", "program": "dft", "energy_above_hull_meV_per_atom": 0, "magnetic_order": "antiferromagnetic"}, "notes_on_the_results": {"notes": ["The structure's stability wasn't tested in HSE06. In r²SCAN+U a vibration at Γ is imaginary, at 40i cm⁻¹."]}, "run_times": {"this_property": ["HSE06 single point (38 atoms, 16 k-points, spin-polarised): 10 min on 16 vCPUs (Intel Xeon).", "HSE06 DFPT permittivity and Born charges with their ground state (38 atoms, 16 k-points, further k-points of its own for the field's response, spin-polarised): 17 min on 32 vCPUs (Intel Xeon).", "Together these used 12 vCPU-hours."]}}